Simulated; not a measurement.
{"formula": "GdPdIn2", "space_group": "Cmcm", "property": "relaxed structure and formation energy", "method": {"name": "r²SCAN", "program": "dft", "known_error": "On alloys and other crystals with few anions or none in our tests, it missed measured formation enthalpies by 0.05 eV per atom and volumes by 1.5% on average. Its competing phases and elements may have used any of our builds. Put on one zero, their energies agreed within 0.13 meV per atom in nine of ten, but about one magnetic run in fifty ended in another state."}, "notes": ["A learned potential took the relaxation's first steps, and DFT finished it. No distortion of lower symmetry was looked for, except any that an order of spins or orbitals brings, so the crystal may be unstable against one.", "The hull is built from a list of measured and predicted phases of these elements, in the same method. Most of those were relaxed by a learned potential and then loosely by DFT, which in a few left the potential's cell as it was.", "In our tests the cohesive energies of 22 transition metals missed by 0.4 eV per atom on average, and a compound carries its elements' errors in proportion.", "The states at the Fermi level are averaged over about 0.1 eV.", "r²SCAN can choose the wrong magnetic order in a metal."], "caution": "Some of these results are doubtful; see the notes after them.", "values": {"formation_energy_eV_per_atom": -0.737, "energy_above_hull_meV_per_atom": 0, "cohesive_energy_eV_per_atom": 3.97, "band_gap_eV": 0.0, "states_at_fermi_level_per_eV_per_atom": 0.42, "unenhanced_sommerfeld_coefficient_mJ_per_K2_per_mol_of_atoms": 1.0, "density_g_per_cm3": 9.19, "volume_Å3_per_atom": 22.29, "magnetic_order": "ferromagnetic", "kind_of_order_is_decided_in_this_method": true, "net_moment_μB_per_formula_unit": 7.41, "dimensions_of_bonding": 3, "is_polar": false, "nearest_neighbours_Å": {"Pd–In": 2.75, "Gd–Pd": 2.98}, "neighbours": {"Gd": "3 Pd (1 at 2.98 and 2 at 3.25 Å) and 10 In (4 at 3.25, 2 at 3.40 and 4 at 3.52 Å)", "Pd": "6 In (2 at 2.75 and 4 at 2.81 Å) and 3 Gd (1 at 2.98 and 2 at 3.25 Å)", "In": "3 Pd (1 at 2.75 and 2 at 2.81 Å), 4 In (1 at 2.97, 1 at 3.02 and 2 at 3.36 Å) and 5 Gd (2 at 3.25, 1 at 3.40 and 2 at 3.52 Å)"}, "lowest_mixture_of_other_formulas": [{"formula": "Gd2Pd3In5", "space_group": "Cmc2_1", "share_of_atoms": 0.577, "formation_energy_eV_per_atom": -0.705, "structure_is_by_analogy": true}, {"formula": "Gd3Pd2In4", "space_group": "P-6", "share_of_atoms": 0.346, "formation_energy_eV_per_atom": -0.777, "structure_is_from": "OQMD"}, {"formula": "GdIn3", "space_group": "Pm-3m", "share_of_atoms": 0.077, "formation_energy_eV_per_atom": -0.528, "structure_is_from": "the Materials Project"}], "energy_above_that_mixture_meV_per_atom": -20}, "structure": {"cell": {"a": 4.548, "b": 10.601, "c": 7.398}, "sites": [["Gd", "4c", 0, 0.0736, 0.25], ["Pd", "4c", 0, 0.7926, 0.25], ["In", "8f", 0, 0.3618, 0.0494]], "relaxed_in": "r²SCAN", "before_relaxation": {"source": "a calculated one from the Alexandria database", "space_group": "Cmcm", "cell": {"a": 4.564, "b": 10.631, "c": 7.477}, "sites": [["Gd", "4c", 0, 0.0751, 0.25], ["Pd", "4c", 0, 0.7929, 0.25], ["In", "8f", 0, 0.3627, 0.0489]]}}, "notes_on_the_results": {"notes": ["The formation energy is relative to ferromagnetic hcp Gd, fcc Pd (ferromagnetic in r²SCAN, unlike the real metal; the moments lower that metal by about 10 meV per Pd atom) and tetragonal In.", "Learned potentials relaxed some other structures of this formula and put them higher, and DFT didn't calculate them, so one may still be lower. The nearest is in space group I4mm, and is estimated to lie about 15 meV per atom higher.", "The relaxed crystal is itself among the listed phases, one built by analogy with a form of LaPdIn₂."]}, "run_times": {"relaxation_and_ground_state": ["The learned potential PET-OMat, first guess at the structure, which DFT may not use (8 atoms): 8 s on 4 vCPUs (AMD EPYC).", "r²SCAN single point, 5 runs (8 atoms, spin-polarised): from 9 s (75 k-points) to 17 s (240 k-points, light settings) on 4 vCPUs (AMD EPYC), summing to 63 s.", "r²SCAN single point, 13 runs (spin-polarised): from 8 s (16 atoms, 120 k-points, light settings) to 2.1 min (32 atoms, 192 k-points) on 16 vCPUs, summing to 7.1 min.", "r²SCAN relaxation, 4 runs (spin-polarised): from 10 s (8 atoms, 240 k-points, 6 steps) to 61 s (16 atoms, 105 k-points, 5 steps) on 16 vCPUs, summing to 2.4 min.", "r²SCAN single point with band energies (8 atoms, 768 k-points, bands at 244 k-points, spin-polarised): 24 s on 16 vCPUs (AMD EPYC).", "Together these used 2.7 vCPU-hours."]}}